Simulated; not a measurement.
{"film": "amorphous In–Ga–Zn oxide (In:Ga:Zn = 3:1:2)", "defect": "an oxygen vacancy", "method": "Plane-wave PAW DFT in VASP 6.6.1, with the potentials In_d, Ga_d_GW, Zn, O and H, at 450 eV, in a periodic amorphous cell of about 72 metal atoms, made self-consistent at the one k-point (¼, ¼, ¼). Each run begins with a rough one in PBEsol, which in a charged cell gives a BRMIX warning, as it starts from neutral atoms. Every run is a single point at a structure that r²SCAN relaxed in our DFT code, in a cell that a learned potential had quenched. A defect's structure is a minimum from a search about one site. It needn't be the lowest there, nor its charge the stable one. The cell has one defect for about 100 O, and a uniform background cancels any charge. Its O are matched to the perfect film's by the least movement, which also names any vacant site, and a distance from the defect is from the nearest of that site and its H. r²SCAN and LAK are meta-GGAs, and HSE06 is a screened hybrid. A shift is a core electron's binding energy, as XPS sees it, less its element's mean in the perfect cell. An initial-state shift has no hole, and is that of the depth of r²SCAN's 1s level, for the metals too. A shift with the hole comes from the cost in total energy of taking an electron from one atom's O 1s, In 3d, Ga 2p or Zn 2p shell and out of the cell, while the valence electrons relax, without spin, and the atoms and the other core electrons are held. That cost less the 1s level's depth is set against its mean over eight O, or two atoms of that metal, drawn at random from the perfect cell, and the difference is added to the initial-state shift. A defect's cell is aligned with the perfect one on the levels of the half of the atoms that lie furthest from the defect. The atoms described are any hydroxyl's O, the nearest metal to any H on metal and, where electrons are trapped, the nearby metal or pair of metals whose spheres gain most s electrons in r²SCAN. Beside an H, those must also match the metals that hold the electrons in our DFT code. If that leaves no O or no metal, the most changed one is added, which is that within 4 Å whose 1s level the defect moves most, up or down. In, Ga and Zn count as bonded to O within 2.65, 2.35 and 2.5 Å, and to H within 2.45, 2.2 and 2.25, and H to O within 1.3.", "film's_making": "The film is modelled by 7 cubic, periodic and stoichiometric cells of 168 atoms, with no surface and no hydrogen of their own. A learned potential cooled each from a melt, at 10 K/ps from 1,900 to 700 K, at no pressure. 1 more of this film's cells was dropped for beginning to crystallise. r²SCAN relaxed the cells to zero pressure, though a cube keeps a shear stress of about 1 GPa, and aged them: it put a vacancy (neutral, and +2) or a proton at each O, or a hydride beside each metal atom, relaxed, undid that and relaxed again, and kept any form that was over 0.04 eV lower with no O–O or metal–metal bond. A wider search can still find lower ones. A sputtered or ALD film isn't made so, and its structure may differ.", "known_errors": "An initial-state shift can have the wrong sign beside a defect: in our first 450 or so defects, r²SCAN's hole added 0.4 to 1.0 eV at a hydroxyl, and took 0.3 to 1.0 eV from a metal with trapped electrons, 0.2 ± 0.1 from a hydride's metal and 0.1 ± 0.2 from an O beside a vacancy. Beside a charged defect that was alone, with no free carriers, the shifts would be roughly 0.2 eV higher for each positive charge and lower for each negative one, which can be 100% of them, and that isn't added. The few drawn atoms leave the zero of the shifts with a hole unsure by about 0.04 eV, or 8% of a shift of 0.5 eV. In five defects' cells, a cutoff of 600 eV or four k-points moved r²SCAN's shifts by at most 0.01 eV, or 2% of their mean size. Between gases, such shifts were within about 5% of those of PySCF with all electrons, though each metal had only two or three gases. No larger cell was tried, and no second code has repeated a film.", "lab_check": "Against hydroxyls' measured O 1s shifts in eight crystalline hydroxides and oxyhydroxides, r²SCAN's were 14% (0.16 eV) off on average, mostly too small, which passes our bar of 25%. LAK's and HSE06's were 12% off. In amorphous InGaZnO₄, ZnGa₂O₄ and ZnAl₂O₄, seven separations of O 1s from a metal's line, less the same in that metal's own oxide, were 92% (0.23 eV) off in r²SCAN, which misses that bar, though the sources themselves scatter by 0.1 to 0.3 eV. The shifts of metal–metal bonds in GaSe and InSe had the right sign and were 33% too small, but are too few for a test. No shift at a vacancy or a hydride was checked.", "series": "XPS shifts: oxygen vacancies in amorphous In–Ga–Zn oxide (In:Ga:Zn = 3:1:2)", "cell": {"name": "cell 4, site 73", "atoms_with_no_defect": "In36 Ga12 Zn24 O96", "side_Å": 12.93, "film's_density_g/cm³": 6.19}, "charge": "0", "metals_about_the_vacant_site_in_the_perfect_film": "In2GaZn", "atoms_within_4_Å_of_the_defect_or_described_below,_by_their_numbers_in_this_cell,_xyz_in_Å": "the vacant site: 0.00 0.00 0.00; In 24: 1.53 -0.11 0.02; In 3: -0.88 0.75 -1.24; Ga 45: -1.10 0.96 1.77; O 155: -2.38 0.88 0.43; O 96: -0.46 -0.62 2.48; O 131: 0.14 2.25 1.57; O 156: -2.03 -0.98 -1.76; Zn 49: -1.34 -2.49 -0.78; O 161: 0.38 -3.01 -0.26; O 153: 0.59 2.64 -1.56; O 137: 2.33 0.37 2.07; O 141: 2.81 -1.65 0.07; O 87: -0.29 0.73 -3.30; Ga 47: 0.32 3.40 0.11; O 76: 2.76 0.15 -2.02; O 148: -2.63 -2.36 0.77; Zn 57: -3.64 -0.82 -0.10; O 152: -2.24 2.30 -1.99; Zn 67: -1.02 -1.00 -3.55; In 33: 1.42 -1.00 3.52; In 31: -2.01 -1.99 2.80", "about_this_form": ["The perfect film here is a lower form of the cell, to which the search for this defect led, though the drawn atoms are the first form's.", "The film doesn't go back once this defect is undone, so its changes include a lasting rearrangement."], "atoms": [{"line": "O 1s of atom 87", "is": "the most changed O within 4 Å", "neighbours_(and_how_many_O_each_metal_has)": "Zn at 1.89 Å (4 O), In at 2.06 Å (5 O), In at 2.14 Å (5 O), In at 2.52 Å (6 O)", "from_the_defect_Å": 3.4, "in_the_perfect_film": "Zn at 1.90 Å (4 O), In at 2.03 Å (6 O), In at 2.05 Å (6 O)", "moved_from_there_Å": 0.53, "initial-state_shift_in_r²SCAN_eV": -0.11, "of_which_the_change_from_the_perfect_film_eV": 0.56, "shift_with_the_hole_eV": {"r²SCAN": -0.23, "LAK": -0.25, "HSE06": -0.25}}, {"line": "In 3d of atom 24", "is": "a metal with a share of the trapped electrons", "neighbours": "O at 2.00, 2.25 and 2.39 Å; nearest metal In at 2.85 Å", "from_the_defect_Å": 1.54, "in_the_perfect_film": "O at 2.05, 2.11, 2.13, 2.14 and 2.34 Å; nearest metal In at 3.17 Å", "moved_from_there_Å": 0.66, "s_electrons_gained_in_r²SCAN": 0.19, "initial-state_shift_in_r²SCAN_eV": 0.35, "of_which_the_change_from_the_perfect_film_eV": 0.28, "shift_with_the_hole_eV": {"r²SCAN": -0.22, "LAK": -0.22, "HSE06": -0.24}}, {"line": "In 3d of atom 3", "is": "a metal with a share of the trapped electrons", "neighbours": "O at 2.14, 2.15, 2.19, 2.25 and 2.41 Å; nearest metal In at 2.85 Å", "from_the_defect_Å": 1.7, "in_the_perfect_film": "O at 2.05, 2.09, 2.15, 2.22, 2.31 and 2.33 Å; nearest metal Zn at 2.96 Å", "moved_from_there_Å": 0.48, "s_electrons_gained_in_r²SCAN": 0.07, "initial-state_shift_in_r²SCAN_eV": 0.11, "of_which_the_change_from_the_perfect_film_eV": 0.35, "shift_with_the_hole_eV": {"r²SCAN": -0.3, "LAK": -0.33, "HSE06": -0.35}}], "other_atoms_within_4_Å": {"columns": "the atom (and its neighbours), its distance from the defect in Å, its initial-state shift in r²SCAN, and the change in that from the perfect film, in eV", "rows": ["Ga 45 (4 O, was 5 O) 2.29 0.28 0.16", "O 155 (In2GaZn) 2.58 0.51 0.17", "O 96 (In2Ga) 2.60 0.50 0.27", "O 131 (InGa2) 2.74 0.04 -0.01", "O 156 (InZn3, was InZn4) 2.86 -0.18 -0.11", "Zn 49 (4 O) 2.93 0.10 0.03", "O 161 (InGaZn) 3.04 0.00 0.04", "O 153 (In2Ga, was In3Ga) 3.12 0.00 -0.24", "O 137 (In4) 3.14 -0.01 -0.11", "O 141 (In3) 3.26 -0.98 -0.11", "Ga 47 (5 O, was 4 O) 3.42 0.06 -0.30", "O 76 (In3Zn) 3.42 -0.16 -0.04", "O 148 (In2Zn2) 3.62 0.22 -0.16", "Zn 57 (5 O) 3.73 0.13 0.01", "O 152 (In3Zn) 3.78 -0.02 -0.15", "Zn 67 (4 O) 3.82 0.02 0.50", "In 33 (6 O) 3.92 0.20 0.20", "In 31 (5 O) 3.98 -0.04 0.05"]}, "initial-state_shifts_in_r²SCAN_of_the_cell's_95_O": {"mean_change_from_the_perfect_film_of_the_12_within_4_Å_eV": 0.01, "greatest_eV": {"here": 0.71, "at_the_same_sites_in_the_perfect_film": 0.62}, "number_over_+0.8_eV": {"here": 0, "at_the_same_sites_in_the_perfect_film": 0}}, "mean_seconds_for_one_hole_on_16_vCPUs,_with_the_last_two_starting_from_r²SCAN's_orbitals": {"the start in PBEsol": 163, "r²SCAN": 301, "LAK": 424, "HSE06": 1989}, "run_times": ["r²SCAN ground state, with core levels and field gradients, in VASP, 2 runs (167 to 168 atoms): 607 to 645 s each on 16 vCPUs (AMD EPYC, Intel Xeon).", "single points with a core hole in r²SCAN, then LAK, then HSE06, in VASP, 3 runs (167 atoms): 2,637 to 3,037 s each on 16 vCPUs (AMD EPYC, Intel Xeon).", "LAK ground state, with core levels and field gradients, in VASP (167 atoms): 1,193 s on 16 vCPUs (AMD EPYC).", "HSE06 ground state, with core levels and field gradients, in VASP (167 atoms): 3,478 s on 16 vCPUs (AMD EPYC)."]}